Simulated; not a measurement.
{"formula": "MgZrIrIn", "space_group": "F-43m", "property": "point defect", "of": {"defect": "Zr vacancy"}, "method": {"name": "r²SCAN supercell at one k-point, searched from several starting structures in PBEsol, corrected for its size, and set against HSE06's band edges", "program": "VASP 6.6.1, with our DFT code for the band edges and the permittivity, and pydefect 0.10.1 for the correction"}, "notes": ["Charges from +2 to −4 were calculated, in a supercell of 52 atoms whose images lie 10.4 Å apart. There, at one mean-value k-point, away from Γ, VASP relaxed ten defect structures with PBEsol, and then, with r²SCAN, the best at each charge that the defect held. A relaxation stops, often at its first step in the second functional, once it is predicted to gain under 4 meV more in the first or 8 meV in the second, and that gain is counted. One that runs out of steps may have up to 50 meV left. The size correction (after Kumagai and Oba) uses a static permittivity of 36.", "The remaining notes are on the crystal's structure and ground state.", "In an intermetallic compound, boride, carbide or silicide of a transition metal, the gap in r²SCAN can be too wide as well as too narrow."], "caution": "Some of these results are doubtful; see the notes after them.", "values": {"host_band_gap_eV": 1.1, "stable_charges": [-3, -4], "further_charges_may_be_stable": true, "transition_levels": [{"charges": "-3/-4", "above_valence_band_eV": null, "below_conduction_band_eV": null}], "formation_energy_with_fermi_level_at_valence_band_top_eV": {"-3": null, "-4": 1.12}, "formation_energy_with_fermi_level_in_mid_gap_eV": -1.09, "growth_for_these_energies": {"favours_the_defect": "most", "chemical_potentials_from_elements_at_0_K_eV": {"Zr": -0.89}, "in_equilibrium_with": ["the phases into which the crystal would decompose, in its place", "solid Mg₄₄Ir₇ from the Materials Project", "solid Mg₆IrIn₂ (structure by analogy)", "solid Zr₃Ir₂In₃ from OQMD", "solid MgZrIr₂ from the Materials Project"]}}, "structure": {"cell": {"a": 6.596}, "sites": [["Mg", "4a", 0, 0, 0], ["Zr", "4c", 0.25, 0.25, 0.25], ["Ir", "4b", 0.5, 0.5, 0.5], ["In", "4d", 0.75, 0.75, 0.75]], "relaxed_in": "r²SCAN", "starting_structure": "a calculated one from the Open Quantum Materials Database"}, "ground_state": {"method": "r²SCAN", "program": "our DFT code", "energy_above_hull_meV_per_atom": 28, "magnetic_order": "none"}, "notes_on_the_results": {"notes": ["Aligned by the mean electrostatic potential, HSE06's valence-band top lies 0.20 eV below r²SCAN's, and its conduction-band bottom 0.02 eV above r²SCAN's, whose gap is 0.88 eV with the supercell's settings. These values leave out spin–orbit coupling, which narrows the ground state's gap by 0.02 eV. Unless it is said below, a deep level stays put while those edges move, so its depth changes by that edge's shift.", "The level (−3/−4) isn't settled: at a charge of −3, its hole might trap itself in so polar a crystal, and no distortion that would trap it was calculated. It isn't known whether the defect can turn positive.", "At a charge of −4, one Mg atom nearby moves 1.0 Å towards the site, and then has 3 In at 2.80 Å, 3 Ir at 2.85 Å, 3 Mg at 2.99 Å and 3 Zr at 3.25 Å, while 3 other Mg atoms move 1.0 Å towards the site.", "These energies put the crystal 28 meV per atom above its competing phases of other formulas, which is within the functional's error, so it is taken as level with them, which narrows the chemical potentials' range or fixes them.", "These further numbers aren't settled. With a calculated band mass of 0.71 free-electron masses, a hydrogen-like model would bind the hole at a charge of −3 by roughly 0.12 eV.", "Whether a charge more positive than −3 is stable isn't known, since that turns on an energy that this method can't give.", "These numbers aren't settled, and are only for information. With the Fermi level at the valence-band top, the formation energy came out at 0.89 eV or less at a charge of 0, 0.90 eV or less at −1, 0.93 eV or less at −2 and 1.00 eV or less at −3. A bound isn't a run's energy, but that of the next charge with a weakly bound carrier added.", "With the Fermi level less than 0.82 eV below the conduction-band bottom its energy is below zero, so it would form until it had pushed the Fermi level back.", "The size correction reaches 1.8 eV, so the energy at a charge of −4 is less sure. Only the nearest neighbours are listed, so longer bonds may be left out."], "on_the_method": {"known_error": "This sort of defect wasn't checked systematically, but donors' levels deeper than 0.1 eV were 0.4 eV from measured ones on average, and anion vacancies' 0.6 eV; formation energies were 0.5 eV off for Schottky and Frenkel pairs, nearly all in halides, and a like calculation of neutral oxygen vacancies was 0.8 eV off."}}, "run_times": {"this_property": ["Our DFT code, r²SCAN single point (4 atoms, 5×5×5 k-mesh): 4 s on 4 vCPUs (AMD EPYC).", "Our DFT code, HSE06 single point with band energies (4 atoms, 6×6×6 k-mesh, bands at 2 k-points): 23 s on 16 vCPUs (AMD EPYC).", "Our DFT code, r²SCAN single point with band energies (4 atoms, 7×7×7 k-mesh, bands at 4 k-points): 3 s on 4 vCPUs (AMD EPYC).", "Our DFT code, r²SCAN DFPT Γ-point phonons, permittivity and Born charges with their ground state (4 atoms, 6×6×6 k-mesh, further k-points of its own for the field's response): 15 s on 4 vCPUs (AMD EPYC).", "pydefect, finite-size charge corrections, 9 runs: 2 to 3 s each on 4 vCPUs (AMD EPYC), summing to 26 s.", "Its runs, timed or not, include those on the perfect crystal, and any on an element, but not those behind its hull of competing phases."]}}